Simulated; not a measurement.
{"formula": "La3Ag4In2", "space_group": "C2/m", "property": "electric field gradients and quadrupole couplings", "method": {"name": "r²SCAN", "program": "dft", "known_error": "In our tests on 74 crystals, 83 quadrupole couplings of various elements lay typically 10% from the measured ones, and within 25% four times in five, though small ones can be far off."}, "notes": ["The gradients are for atoms at rest. Vzz is the tensor's principal value of largest size. A coupling is the size of eQVzz/h, for the isotope's tabulated quadrupole moment Q (Stone, IAEA, INDC(NDS)-0833, 2021). A site's number counts its element's sites in the structure's order.", "Spin–orbit coupling is left out, which can move the gradients at and beside In. In our tests it moved some heavy elements' by next to nothing, and Bi's in Bi₂Se₃ by over half."], "caution": "Some of these results are doubtful; see the notes after them.", "structure": {"cell": {"a": 11.421, "b": 4.852, "c": 9.27, "beta": 115.36}, "sites": [["La", "2a", 0, 0, 0], ["La", "4i", 0.3475, 0, 0.3188], ["Ag", "4i", 0.0814, 0, 0.4154], ["Ag", "4i", 0.2806, 0, 0.9458], ["In", "4i", 0.3645, 0, 0.6986]], "relaxed_in": "r²SCAN", "starting_structure": "a calculated one from the Alexandria database"}, "values": {"sites": {"La1": {"Vzz_1e21_V_per_m2": 5.49, "asymmetry": 0.23, "isotope": "139La", "quadrupole_coupling_size_MHz": 27.3, "highest_NQR_line_MHz": 5.83}, "La2": {"Vzz_1e21_V_per_m2": 8.19, "asymmetry": 0.14, "isotope": "139La", "quadrupole_coupling_size_MHz": 40.8, "highest_NQR_line_MHz": 8.72}, "Ag1": {"Vzz_1e21_V_per_m2": 7.71, "asymmetry": 0.16}, "Ag2": {"Vzz_1e21_V_per_m2": 13.6, "asymmetry": 0.16}, "In": {"Vzz_1e21_V_per_m2": 12.0, "asymmetry": 0.26, "Vzz_axis": "at 86° to its shortest bond (to Ag)", "isotope": "115In", "quadrupole_coupling_size_MHz": 224, "highest_NQR_line_MHz": 37.2}}}, "ground_state": {"method": "r²SCAN", "program": "dft", "energy_above_hull_meV_per_atom": 38, "magnetic_order": "none"}, "notes_on_the_results": {"notes": ["By Löwdin's projections, In's p orbital along the axis of Vzz holds 0.80 electrons, and the two across it 0.90 each on average. These counts move charge from anions to cations, so they compare only between sites with like neighbours, and to about 0.03 electron. In our tests an imbalance of under 0.2 electron followed the gradient poorly.", "At La1, La2, Ag1 and Ag2, a coarser mesh of k-points may change the gradient by up to a quarter, or by 0.04 × 10²¹ V/m² where it is small."]}, "run_times": {"this_property": ["r²SCAN single point with electric field gradients, 2 runs (9 atoms): 23 s (810 k-points) and 48 s (1,728 k-points) on 16 vCPUs (AMD EPYC).", "r²SCAN single point (9 atoms, 400 k-points): 17 s on 16 vCPUs (AMD EPYC).", "Together these used 23 vCPU-minutes."]}}